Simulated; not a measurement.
{"formula": "Sc2NbSi2", "space_group": "P4/mbm", "property": "orbital make-up of the electronic states", "method": {"name": "r²SCAN, with Löwdin's projections of the states", "program": "our DFT code", "known_error": "In our tests on 61 crystals, our DFT code and VASP agreed within 0.05 eV on a centre and 1 point on a share nine times in ten, but another choice of orbitals often changes a share by 10 to 60% of itself, and typically moves a centre by 0.1 eV, or by 0.3 for an early metal's d and 0.7 for a metal's p."}, "notes": ["Our DFT code projects the states on free atoms' orbitals, made orthogonal by Löwdin's method, and our own script averages over energy, so counts and shares are approximate.", "A shell's centre is the mean energy of the middle 80% of its filled states, over all its element's atoms, and its marks are the means around their 10% and 90% points. Its count includes its share of the bonds, so a formally empty shell has one too.", "Energies are from the Fermi level, and states are counted down to −17 eV. A shell may have gaps between its marks, so its centre is a mean and needn't be a level. Weight in a distant band can pull a mark far out, and the centre too.", "Densities of states are of both spins, and are converged to about 5%, except beside narrow peaks and in dips. Those at the Fermi level are averaged over about 0.1 eV, so beside a steep edge they take in its tail.", "The rest of the states lies in shells that aren't named, such as most elements' outer s, or in no orbital, as between the atoms. Most metals' empty p shells aren't projected on, so their neighbours' counts and shares take in part of that weight.", "The d shell of Sc is wide enough to take in part of the neighbours' states, so its weight in the filled states and at the Fermi level can be too high."], "caution": "The crystal's structure or ground state is in some doubt; see the notes after the results.", "structure": {"cell": {"a": 6.897, "c": 3.81}, "sites": [["Sc", "4g", 0.1755, 0.6755, 0], ["Nb", "2b", 0, 0, 0.5], ["Si", "4h", 0.3747, 0.8747, 0.5]], "relaxed_in": "r²SCAN", "starting_structure": "a calculated one from the Alexandria database"}, "values": {"filled_shells": {"Sc 3d": {"electrons_per_atom": 1.9, "centre_eV": -1.76, "lower_mark_eV": -5.6, "upper_mark_eV": -0.4}, "Nb 4d": {"electrons_per_atom": 4.3, "centre_eV": -1.55, "lower_mark_eV": -4.3, "upper_mark_eV": -0.4}, "Si 3p": {"electrons_per_atom": 3.1, "centre_eV": -2.72, "lower_mark_eV": -5.4, "upper_mark_eV": -1.0}}, "states_at_the_fermi_level_per_eV_per_atom": 0.35, "mean_states_per_eV_per_atom_in_ranges_from_the_fermi_level": {"−1.5 to 0 eV": 0.8, "−0.3 to 0 eV": 0.41, "0 to 0.3 eV": 0.49, "0 to 1.5 eV": 0.48}, "shares_at_the_fermi_level_percent": {"Sc 3d": 40, "Nb 4d": 38, "Si 3p": 12, "the rest": 10}, "states_at_the_fermi_level_per_eV_per_atom_of_its_element": {"Sc 3d": 0.36, "Nb 4d": 0.67, "Si 3p": 0.1}}, "ground_state": {"method": "r²SCAN", "program": "our DFT code", "energy_above_hull_meV_per_atom": 105, "magnetic_order": "antiferromagnetic"}, "notes_on_the_results": {"notes": ["Within 1.5 eV of the Fermi level the density of states, per eV and atom and averaged over about 0.1 eV, is highest (1.12) at −0.95 eV. It stays above half of that from −2.83 to −0.23 eV, which reaches beyond those 1.5 eV. Within 1.5 eV of the Fermi level it is lowest (0.26) at +1.15 eV.", "The remaining notes are on the crystal's structure and ground state.", "Only some starts reach its moments, and DFT often gives such a metal moments that the real one lacks, so this one's may not be real."]}, "run_times": {"this_property": ["Our DFT code, r²SCAN single point with density of states, 2 runs (20 atoms, 5×5×5 k-mesh, 900-point k-mesh for the density of states, spin-polarised): 30 to 58 s each on 16 vCPUs."]}}